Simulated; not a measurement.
{"formula": "Y7ScO12", "space_group": "C2/c", "property": "orbital make-up of the electronic states", "method": {"name": "r²SCAN, with Löwdin's projections of the states", "program": "our DFT code", "known_error": "In our tests on 61 crystals, our DFT code and VASP agreed within 0.05 eV on a centre and 1 point on a share nine times in ten, but another choice of orbitals often changes a share by 10 to 60% of itself, and typically moves a centre by 0.1 eV, or by 0.3 for an early metal's d and 0.7 for a metal's p."}, "notes": ["Our DFT code projects the states on free atoms' orbitals, made orthogonal by Löwdin's method, and our own script averages over energy, so counts and shares are approximate.", "A shell's centre is the mean energy of the middle 80% of its filled states, over all its element's atoms, and its marks are the means around their 10% and 90% points. Its count includes its share of the bonds, so a formally empty shell has one too.", "What a shell has below the lowest energy that is counted, as in the 2s bands of N, O and F, is left out, so its count can be short.", "Energies are from the valence-band top, and states are counted down to −12 eV. A shell may have gaps between its marks, so its centre is a mean and needn't be a level. Weight in a distant band can pull a mark far out, and the centre too.", "The shares of the highest filled and the lowest empty state are means over any states that are degenerate with them. Those within 0.3 eV can differ, since a flatter band nearby can outweigh that state.", "The d shells of Y and Sc are wide enough to take in part of the neighbours' states, so their weight in the filled states can be too high.", "The remaining notes are on the crystal's structure and ground state.", "The gap in r²SCAN is typically 20 to 30% too narrow, by our tests."], "caution": "Some of these results are doubtful; see the notes after them.", "values": {"filled_shells": {"Y 4d": {"electrons_per_atom": 1.2, "centre_eV": -1.95, "lower_mark_eV": -2.8, "upper_mark_eV": -0.8}, "Sc 3d": {"electrons_per_atom": 1.1, "centre_eV": -1.88, "lower_mark_eV": -2.7, "upper_mark_eV": -0.8}, "O 2p": {"electrons_per_atom": 4.9, "centre_eV": -1.39, "lower_mark_eV": -2.6, "upper_mark_eV": -0.3}}, "shares_within_0.3_eV_of_the_valence_band_top_percent": {"O 2p": 94, "Y 4d": 2, "the rest": 3}, "shares_within_0.3_eV_of_the_conduction_band_bottom_percent": {"Y 4d": 30, "O 2p": 11, "Sc 3d": 8, "the rest": 51}, "shares_of_the_highest_filled_state_percent": {"O 2p": 96, "Y 4d": 1, "the rest": 2}, "shares_of_the_lowest_empty_state_percent": {"Y 4d": 26, "O 2p": 9, "Sc 3d": 6, "the rest": 59}}, "structure": {"cell": {"a": 14.833, "b": 10.518, "c": 10.51, "beta": 134.84}, "sites": [["Y", "4a", 0, 0, 0], ["Y", "4e", 0, 0.2203, 0.25], ["Y", "4e", 0, 0.7117, 0.25], ["Y", "8f", 0.216, 0.2514, 0.7176], ["Y", "8f", 0.2461, 0.4981, 0.5302], ["Sc", "4b", 0, 0.5, 0], ["O", "8f", 0.0903, 0.3738, 0.4571], ["O", "8f", 0.1003, 0.1314, 0.7436], ["O", "8f", 0.1262, 0.364, 0.0338], ["O", "8f", 0.1314, 0.1403, 0.2296], ["O", "8f", 0.1356, 0.41, 0.7628], ["O", "8f", 0.1408, 0.1008, 0.5104]], "relaxed_in": "r²SCAN", "starting_structure": "an ordered model of a disordered alloy, made by putting other elements into a structure from the Materials Project or the Crystallography Open Database and relaxing it with the learned potential PET-OMat"}, "ground_state": {"method": "r²SCAN", "program": "our DFT code", "energy_above_hull_meV_per_atom": 14, "magnetic_order": "none"}, "notes_on_the_results": {"notes": ["The rest of the states lies in shells that aren't named, such as most elements' outer s, or in no orbital, as between the atoms. At the conduction-band bottom it is so large that the named shells are a poor description. Most metals' empty p shells aren't projected on, so their neighbours' counts and shares take in part of that weight."]}, "run_times": {"this_property": ["Our DFT code, r²SCAN single point with density of states (40 atoms, 4×4×4 k-mesh, 8×8×8 k-mesh for the density of states): 1.9 min on 16 vCPUs (AMD EPYC)."]}}